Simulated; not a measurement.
{"subject": "Diffusion of one Ru adatom on Ru(10-10)", "series": ["Adatoms on Ru(10-10), in which the adatom changes", "Ru adatoms on metals' hcp (10-10) faces, in which the substrate's metal changes", "Metals' own adatoms on metals' hcp (10-10) faces, in which the metal changes"], "substrate": "The cell has Ru₆₄ and one adatom, in 10.76 × 8.49 Å at 90°, and is 23.3 Å high. It was cut from the hcp crystal (a = 2.691 Å in PBEsol, and r²SCAN+rVV10's c/a of 1.577), with close-packed rows along x, and its lowest 24 atoms are held. The clean slab was relaxed in each semilocal method, also from one random shake, which found nothing lower by over 0.02 eV. No other reconstruction was tried, whatever the real face does.", "method": {"PBEsol": "Plane-wave PAW in the DFT code, with a cutoff of 420 eV (the middle of a smooth one), 3 × 4 k-points shifted off Γ, Gaussian smearing of 0.15 eV extrapolated to zero, and a dipole correction. Sites and saddles were run without spin, unless a test of each found a lower magnetic state. Each site and saddle is converged to 0.03 eV/Å on DFT's own forces, and each saddle's DFT curvature along its path is negative or nearly zero, unless a doubt says otherwise. Forces had an SCF tolerance of 1e-6 eV an atom, which is looser than the default. Each energy had the default, and the program's search for lower electronic states. In a magnetic slab that search keeps the order of the slab's moments.", "r²SCAN+rVV10": "Converged in the same way at its own lattice constant (+0.2%), with a cutoff of 450 eV. Its points began at PBEsol's, and it had no search of its own for other sites or paths.", "RPBE": "Converged in the same way at its own lattice constant (+1.6%), with a cutoff of 420 eV. Its points began at PBEsol's, and it had no search of its own for other sites or paths.", "search": "The learned potential PET-MAD-S v1.6.0 and then PET-OMAD-S v1.0.0, corrected to this case's 33 PBEsol points, proposed the structures. From 10 unlike places it found 1 site and traced 2 paths between sites, and 1 exchange with one surface atom, of which DFT followed the lowest if it came within about 0.6 eV of the hops. Every energy here is DFT's, but which sites a saddle joins, and the stability of each point in other directions, rest on that corrected potential.", "left_out": "The energies have no zero-point or thermal part, and no spin–orbit coupling. The cell is neutral, and the surface has no defects but those named."}, "known_errors": ["Against 87 measured barriers on flat faces, mostly of metals, r²SCAN+rVV10's median error is 26% (0.08 eV), more often too high than too low, which misses our mark of 20%. Between cases that share an adatom or a substrate and differ by over 0.1 eV, it has the right order in 169 of 186 pairs, with a mean error of 47% of the mean difference. The measurements have errors too, and those of different laboratories sometimes differ severalfold. On the 67 that all three have, the median errors are 25% in r²SCAN+rVV10, 26% in PBEsol and 19% in RPBE.", "Against 26 measured adsorption energies of metal atoms, nearly all on metals, r²SCAN+rVV10's median error is 26% (0.53 eV; always guessing the measured median gives 15%), and it binds too strongly in 21. That misses our mark of 10%.", "A harder search from other starts, begun on another potential, was made for 24 random cases of this sort. It changed none of 31 barriers by over 0.03 eV, and 2 more had a value in only one of the searches. Rearranged structures are only met by chance, and it met one over 0.1 eV below the usual search's lowest in 1 of those cases. In one its lowest site was 1.6 eV (20%) higher.", "In 15 random cases on flat metals, two more layers with a finer k-mesh and more vacuum changed barriers by a mean of 0.01 eV (2% of their mean size) and at most 0.03 eV, and adsorption energies by a mean of 0.04 eV (1% or less of their mean size) and at most 0.14 eV. In 1 case the larger cell gave no barrier. In one more the two cells' lowest sites were unlike structures, 2.8 eV apart.", "In 11 random cases on flat metals, a wider cell changed barriers by a mean of 0.01 eV (3% of their mean size) and at most 0.07 eV, and adsorption energies by a mean of 0.04 eV (1% of their mean size) and at most 0.11 eV. In one more the two cells' lowest sites were unlike structures, 1.1 eV apart."], "meanings": "An adsorption energy is from the clean slab and the free atom, and is negative where the atom binds. A barrier for hopping is the highest saddle on the lowest route that was found from the adatom's lowest site to a copy of it, less that site's energy. A structure counts as rearranged, and not as a site, if an atom of the slab has left its place, or if the adatom lies over 2 Å below where it would touch the slab from above (by covalent radii). In an exchange the adatom takes a surface atom's place, and that atom becomes the adatom. Its barrier also counts from the lowest site.", "doubts": ["Some of these results are doubtful; see the notes after them."], "energies_eV": {"barrier for hopping, in the easiest direction": {"PBEsol": 0.54, "r²SCAN+rVV10": 0.441, "RPBE": 0.503}, "barrier for hopping, in any other direction": {"PBEsol": 1.302, "r²SCAN+rVV10": 1.334, "RPBE": 1.073}, "barrier for exchange with a surface atom": {"PBEsol": 1.905, "r²SCAN+rVV10": 1.822, "RPBE": 1.676}, "adsorption energy": {"PBEsol": -6.855, "r²SCAN+rVV10": -5.788, "RPBE": -5.263}}, "agreement_between_methods": ["The barrier for hopping spans 0.099 eV among these 3 methods, or 20% of their mean size.", "The adsorption energy spans 1.592 eV among these 3 methods, or 27% of their mean size.", "Of the easiest hop and exchange, the easiest hop is lower in PBEsol, r²SCAN+rVV10 and RPBE.", "They agree on the sign of each energy that more than one of them gives."], "rates_per_second": {"about": "At 25, 100, 250 and 400 °C, for crossing one copy of that saddle from the site that its barrier counts from, by transition-state theory with no tunnelling or recrossing. Every method takes PBEsol's prefactors, which treat the adatom alone, on a held slab, as a quantum harmonic oscillator. The prefactors haven't been checked against measurements, and an error of 0.1 eV in a barrier changes a rate 49-fold at 25 °C and 5.6-fold at 400 °C.", "hopping, in the easiest direction": {"prefactor": "8.2e12, 8.1e12, 8.1e12, 8.1e12 (from vibrations of 2.5, 3.4 and 6.7 THz at the site, and 1.0 and 6.9 THz across the saddle)", "PBEsol": "6.1e3, 4.1e5, 5.1e7, 7.3e8", "r²SCAN+rVV10": "2.9e5, 9.0e6, 4.6e8, 4.0e9", "RPBE": "2.6e4, 1.3e6, 1.2e8, 1.4e9", "fastest_over_slowest": "47, 22, 9, 5.5"}, "hopping, in any other direction": {"prefactor": "1.8e12, 1.8e12, 1.8e12, 1.8e12 (from vibrations of 2.5, 3.4 and 6.7 THz at the site, and 4.5 and 7.0 THz across the saddle)", "PBEsol": "1.8e-10, 4.7e-6, 5.2e-1, 3.2e2", "r²SCAN+rVV10": "5.1e-11, 1.7e-6, 2.5e-1, 1.9e2", "RPBE": "1.3e-6, 5.8e-3, 8.3e1, 1.7e4", "fastest_over_slowest": "2.6e4, 3.4e3, 3.3e2, 90"}, "exchange with a surface atom": {"prefactor": "8.2e12, 8.1e12, 8.1e12, 8.1e12 (assumed to be that for hopping in the easiest direction, so these rates may be tenfold off or more)", "PBEsol": "5.1e-20, 1.5e-13, 3.6e-6, 4.4e-2", "r²SCAN+rVV10": "1.3e-18, 2.0e-12, 2.3e-5, 1.8e-1", "RPBE": "3.8e-16, 1.9e-10, 5.8e-4, 2.3e0", "fastest_over_slowest": "7.4e3, 1.2e3, 1.6e2, 52"}}, "routes_in_PBEsol": {"barrier for hopping, in the easiest direction": "The route runs along the close-packed rows. On the corrected potential the route has 1 move, of 2.7 Å, and advances by (-2.7, 0.0) Å.", "barrier for hopping, in any other direction": "The route runs across the close-packed rows. On the corrected potential the route has 1 move, of 4.2 Å, and advances by (0.0, 4.2) Å.", "barrier for exchange with a surface atom": "On the corrected potential the Ru atom that is pushed out ends 4.3 Å from where the adatom was, across the close-packed rows."}, "sites_and_saddles_in_PBEsol": {"lowest site": {"place": "a long bridge, in the trough", "nearest_neighbours_A": "1 Ru at 2.49, 3 Ru at 2.50", "height_over_the_clean_slab's_outermost_atom_A": 1.43, "most_displaced_atom_of_the_slab": "Ru, by 0.05 Å", "adatom's_Bader_charge_e": -0.04, "adatom's_Hirshfeld_moment_muB": 0.0, "change_in_the_work_function_eV": -0.32, "atoms_around_the_adatom_A": "Ru 0.00 0.00 0.00; Ru -1.36 0.00 -2.09; Ru 1.36 0.00 -2.09; Ru 0.00 -2.09 -1.38; Ru 0.00 2.09 -1.38; Ru -2.69 -2.13 -1.39; Ru -2.69 2.13 -1.39; Ru 2.70 -2.13 -1.39; Ru 2.70 2.13 -1.39"}, "saddle of the hop in the easiest direction": {"energy_over_the_lowest_site_eV": 0.54, "place": "a hollow of the trough", "nearest_neighbours_A": "1 Ru at 2.28", "height_over_the_clean_slab's_outermost_atom_A": 1.43, "most_displaced_atom_of_the_slab": "Ru, by 0.20 Å", "adatom's_Bader_charge_e": -0.05, "adatom's_Hirshfeld_moment_muB": 0.0, "change_in_the_work_function_eV": -0.22, "adatom's_rough_share_of_the_motion_along_the_path": 0.91, "atoms_around_the_adatom_A": "Ru 0.00 0.00 0.00; Ru 0.01 -0.05 -2.28; Ru -1.28 2.02 -1.37; Ru 1.30 2.02 -1.37; Ru -1.28 -2.11 -1.37; Ru 1.30 -2.11 -1.37; Ru -2.70 -0.05 -2.06; Ru 2.72 -0.04 -2.06"}, "saddle of the hop in another direction": {"energy_over_the_lowest_site_eV": 1.302, "place": "a short bridge, on a row", "nearest_neighbours_A": "2 Ru at 2.25", "height_over_the_clean_slab's_outermost_atom_A": 1.77, "most_displaced_atom_of_the_slab": "Ru, by 0.20 Å", "adatom's_Bader_charge_e": -0.03, "adatom's_Hirshfeld_moment_muB": 0.0, "change_in_the_work_function_eV": -0.45, "adatom's_rough_share_of_the_motion_along_the_path": 0.94, "atoms_around_the_adatom_A": "Ru 0.00 0.00 0.00; Ru 1.51 0.00 -1.66; Ru -1.51 0.00 -1.66; Ru 0.00 2.06 -2.39; Ru 0.00 -2.07 -2.39; Ru 0.00 0.00 -4.00"}, "saddle of the exchange": {"energy_over_the_lowest_site_eV": 1.905, "nearest_neighbours_A": "2 Ru at 2.35, 1 Ru at 2.36", "height_over_the_clean_slab's_outermost_atom_A": 1.03, "most_displaced_atom_of_the_slab": "Ru, by 1.42 Å, with its neighbours 2 Ru at 2.35, 1 Ru at 2.36 Å", "adatom's_Bader_charge_e": -0.04, "adatom's_Hirshfeld_moment_muB": 0.0, "change_in_the_work_function_eV": -0.18, "adatom's_rough_share_of_the_motion_along_the_path": 0.37, "atoms_around_the_adatom_A": "Ru 0.00 0.00 0.00; Ru 1.38 0.88 -1.69; Ru -1.38 0.88 -1.69; Ru 0.00 -2.35 -0.13; Ru -2.65 -1.26 -0.95; Ru 2.65 -1.26 -0.95; Ru 0.00 2.99 -0.98; Ru 1.35 -1.26 -3.25; Ru -1.35 -1.26 -3.25; Ru 1.39 -3.41 -1.70; Ru -1.39 -3.41 -1.70; Ru 0.00 0.83 -4.01; Ru -2.70 2.98 -1.02; Ru 2.70 2.98 -1.02"}}, "clean_surface": {"work_function_eV": {"PBEsol": 4.86, "r²SCAN+rVV10": 4.87, "RPBE": 4.57}, "top_layer's_d_band_centre_from_the_Fermi_level_eV": {"PBEsol": {"Ru": -1.56}}, "largest_Hirshfeld_moment_of_an_atom_muB": {"PBEsol": 0.0, "r²SCAN+rVV10": 0.99, "RPBE": 0.15}}, "free_atom": {"moment_muB": {"PBEsol": 4.0, "r²SCAN+rVV10": 4.0, "RPBE": 4.0}}, "notes_on_the_results": {"doubts": ["For the saddle of the exchange and clean slab, the program warned in RPBE that it couldn't confirm the electronic state as the lowest.", "The methods give the adatom unlike spins at its lowest site, with 0.0 μB in PBEsol, 1.5 μB in r²SCAN+rVV10 and 0.0 μB in RPBE.", "The clean slab is magnetic in r²SCAN+rVV10 (up to 0.99 μB on an atom) and RPBE (up to 0.15 μB on an atom), but not in PBEsol. That magnetism may be an error of the functional, which its values then carry."]}, "run_times": ["r²SCAN+rVV10 relaxation of a bulk metal in the DFT code (2 atoms): 12 s on 8 vCPUs (AMD EPYC).", "r²SCAN+rVV10 relaxation of a clean slab (64 atoms): 2,455 s on 16 vCPUs (AMD EPYC).", "PBEsol relaxation of a bulk metal in the DFT code (2 atoms): 8 s on 8 vCPUs (AMD EPYC).", "PBEsol relaxation of a clean slab, 2 runs (64 atoms): 76 to 280 s each on 16 vCPUs (AMD EPYC).", "search for sites and paths on the learned potential PET-MAD-S v1.6.0 (65 atoms): 145 s on 8 vCPUs (AMD EPYC).", "PBEsol single points that steer the search in the DFT code, 4 runs (65 atoms): 143 to 200 s each on 16 vCPUs (AMD EPYC).", "search for sites and paths on the learned potential PET-OMAD-S v1.0.0, corrected to the DFT points so far, 4 runs (65 atoms): 122 to 175 s each on 8 vCPUs (AMD EPYC, Intel Xeon).", "PBEsol points that settle a minimum, and its search for lower states, in the DFT code (65 atoms): 349 s on 16 vCPUs (AMD EPYC).", "PBEsol points that settle a saddle, and its search for lower states, in the DFT code, 3 runs (65 atoms): 377 to 998 s each on 16 vCPUs (AMD EPYC).", "PBEsol single point of a clean slab, with the search for lower states, in the DFT code (64 atoms): 304 s on 16 vCPUs (AMD EPYC).", "PBEsol states of a free atom in the DFT code (1 atoms): 14 s on 8 vCPUs (AMD EPYC).", "PBEsol single points for the adatom's vibrations in the DFT code, 3 runs (65 atoms): 138 to 145 s each on 16 vCPUs (AMD EPYC).", "r²SCAN+rVV10 single point of a clean slab, with the search for lower states, in the DFT code (64 atoms): 448 s on 16 vCPUs (AMD EPYC).", "r²SCAN+rVV10 states of a free atom in the DFT code (1 atoms): 40 s on 8 vCPUs (AMD EPYC).", "r²SCAN+rVV10 points that settle a minimum, and its search for lower states, in the DFT code (65 atoms): 636 s on 16 vCPUs (AMD EPYC).", "r²SCAN+rVV10 points that settle a saddle, and its search for lower states, in the DFT code, 3 runs (65 atoms): 780 to 3,075 s each on 16 vCPUs (AMD EPYC).", "RPBE relaxation of a bulk metal in the DFT code (2 atoms): 8 s on 8 vCPUs (AMD EPYC).", "RPBE relaxation of a clean slab, 2 runs (64 atoms): 275 to 700 s each on 16 vCPUs (AMD EPYC).", "RPBE single point of a clean slab, with the search for lower states, in the DFT code (64 atoms): 971 s on 16 vCPUs (AMD EPYC).", "RPBE states of a free atom in the DFT code (1 atoms): 16 s on 8 vCPUs (AMD EPYC).", "RPBE points that settle a minimum, and its search for lower states, in the DFT code (65 atoms): 738 s on 16 vCPUs (AMD EPYC).", "RPBE points that settle a saddle, and its search for lower states, in the DFT code, 3 runs (65 atoms): 715 to 1,922 s each on 16 vCPUs (AMD EPYC)."]}